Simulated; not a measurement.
{"formula": "ScZr2N3", "space_group": "P-3m1", "property": "relaxed structure and formation energy", "method": {"name": "r²SCAN", "program": "dft", "known_error": "On compounds other than oxides and halides in our tests, it missed measured formation enthalpies by 0.06 eV per atom and volumes by 1.6% on average. Its competing phases and elements may have used any of our builds. Put on one zero, their energies agreed within 0.13 meV per atom in nine of ten, but about one magnetic run in fifty ended in another state."}, "notes": ["A learned potential took the relaxation's first steps, and DFT finished it. No distortion of lower symmetry was looked for, except any that an order of spins or orbitals brings, so the crystal may be unstable against one.", "The hull is built from a list of measured and predicted phases of these elements, in the same method. Most of those were relaxed by a learned potential and then loosely by DFT, which in a few left the potential's cell as it was.", "In our tests the cohesive energies of 22 transition metals missed by 0.4 eV per atom on average, and a compound carries its elements' errors in proportion.", "The states at the Fermi level are averaged over about 0.1 eV.", "A label such as N1 counts that element's sites, in the structure's order.", "The formation energy is relative to hcp Sc (ferromagnetic in r²SCAN, unlike the real metal; the moments lower that metal by about 40 meV per Sc atom), ω-Zr (lower in r²SCAN than its usual form) and N₂ molecules."], "structure": {"cell": {"a": 3.22, "c": 7.901}, "sites": [["Sc", "1a", 0, 0, 0], ["Zr", "2d", "1/3", "2/3", 0.3326], ["N", "1b", 0, 0, 0.5], ["N", "2d", "1/3", "2/3", 0.8352]], "relaxed_in": "r²SCAN", "before_relaxation": {"source": "a calculated one from the Open Quantum Materials Database", "space_group": "P-3m1", "cell": {"a": 3.229, "c": 7.91}, "sites": [["Sc", "1a", 0, 0, 0], ["Zr", "2d", "1/3", "2/3", 0.3324], ["N", "1b", 0, 0, 0.5], ["N", "2d", "1/3", "2/3", 0.8362]]}}, "values": {"formation_energy_eV_per_atom": -2.042, "energy_above_hull_meV_per_atom": 12, "cohesive_energy_eV_per_atom": 7.0, "band_gap_eV": 0.0, "states_at_fermi_level_per_eV_per_atom": 0.26, "unenhanced_sommerfeld_coefficient_mJ_per_K2_per_mol_of_atoms": 0.61, "density_g_per_cm3": 6.3, "volume_Å3_per_atom": 11.83, "magnetic_order": "none", "dimensions_of_bonding": 3, "is_polar": false, "nearest_neighbours_Å": {"Sc–N": 2.27, "Zr–N": 2.28}, "neighbours": {"Sc": "6 N at 2.27 Å, 6 Zr at 3.22 Å and 6 Sc at 3.22 Å [ScN₆ octahedron]", "Zr": "6 N at 2.28 Å, 3 Sc at 3.22 Å and 9 Zr (6 at 3.22 and 3 at 3.23 Å) [ZrN₆ octahedron]", "N1": "6 Zr at 2.28 Å", "N2": "3 Sc at 2.27 Å and 3 Zr at 2.28 Å"}, "lowest_mixture_of_other_formulas": [{"formula": "ScZrN2", "space_group": "P4/mmm", "share_of_atoms": 0.667, "formation_energy_eV_per_atom": -2.106, "structure_is_from": "OQMD"}, {"formula": "ZrN", "space_group": "P6_3/mmc", "share_of_atoms": 0.333, "formation_energy_eV_per_atom": -1.953, "structure_is_from": "our own calculations"}], "energy_above_that_mixture_meV_per_atom": 12}, "notes_on_the_results": {"notes": ["Through its 6 N, Sc shares edges with 6 Sc and 6 Zr, and corners with 6 Zr. Through its 6 N, Zr shares edges with 3 Sc and 9 Zr, and corners with 3 Sc and 3 Zr (Zr–N–Zr 180°).", "Another structure of this formula, one from Alexandria in space group Immm, lies 10 meV per atom below the crystal. That structure has a formation energy of −2.052 eV per atom and 11.8 Å³ per atom, and is listed with 6 atoms in its primitive cell. On its own mesh of k-points, that structure's gap is zero in r²SCAN.", "The ZrN in the mixture lies 16 meV per atom below a measured form, which is in space group Fm-3m (COD 1538058).", "No lower state came from starting with parallel spins."]}, "run_times": {"relaxation_and_ground_state": ["The learned potential PET-MAD, first guess at the structure, which DFT may not use (6 atoms): 10 s on 4 vCPUs (Intel Xeon).", "r²SCAN single point, 5 runs (6 atoms): from 5 s (605 k-points, light settings) to 9 s (605 k-points, spin-polarised, light settings) on 4 vCPUs (AMD EPYC), summing to 34 s.", "r²SCAN relaxation (6 atoms, 576 k-points, 5 steps): 10 s on 4 vCPUs (AMD EPYC).", "r²SCAN relaxation (6 atoms, 1,125 k-points, 4 steps): 11 s on 16 vCPUs (AMD EPYC).", "r²SCAN single point with band energies (6 atoms, 576 k-points, bands at 323 k-points): 12 s on 4 vCPUs (AMD EPYC).", "Together these used 7.3 vCPU-minutes."]}}